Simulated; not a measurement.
{"material": "amorphous Ga₂₈Ge₂₈Se₄₄", "nominal_atomic_percent": {"Ga": 28.0, "Ge": 28.0, "Se": 44.0}, "how_its_cells_were_made": "A learned potential (a NEP) cooled 6 melts of about 100 atoms (starting temperature 1200 K) at 0.7 K/ps, under 0.3 GPa, and another, PET-MAD, annealed them. VASP, in r²SCAN+rVV10 without spin, then relaxed each glass's atoms and volume at 0 K. The melts were cooled under a load, which was chosen to bring six trial glasses near their measured densities. So fast a quench leaves more disorder than a real glass has, and the composition may really crystallise or unmix.", "cell": "Number 3 of 6. One cell's values scatter about the glass's.", "atoms_in_the_cell": {"Ga": 28, "Ge": 28, "Se": 44}, "structure": {"method": "A learned potential's quench, last relaxed in r²SCAN+rVV10 by our DFT code.", "cubic_cell_side_angstrom": 13.607, "positions_angstrom": {"Ga": [[8.38, 10.18, 9.53], [11.15, 10.47, 6.68], [3.56, 0.05, 1.43], [12.78, 0.72, 7.39], [13.3, 3.5, 10.23], [2.5, 7.67, 9.93], [3.94, 10.43, 13.24], [0.97, 10.9, 8.52], [9.5, 0.15, 7.64], [1.66, 5.56, 3.06], [12.12, 6.66, 3.9], [7.4, 3.48, 7.57], [4.25, 11.72, 3.88], [7.6, 10.92, 5.24], [5.4, 8.71, 12.35], [7.22, 13.22, 0.64], [10.39, 0.76, 1.88], [1.76, 2.43, 8.07], [11.86, 10.73, 0.99], [3.71, 0.16, 6.66], [5.08, 10.86, 9.07], [6.53, 1.32, 3.91], [10.03, 6.96, 8.63], [1.13, 8.95, 2.23], [1.48, 7.94, 5.84], [4.54, 9.37, 3.88], [0.15, 9.73, 12.13], [10.9, 3.82, 10.33]], "Ge": [[8.24, 6.42, 11.16], [11.76, 9.01, 4.72], [2.95, 12.18, 11.56], [8.76, 12.42, 10.48], [8.95, 12.14, 12.87], [2.83, 1.42, 4.66], [8.76, 9.07, 1.85], [6.3, 1.84, 0.18], [6.73, 3.46, 5.12], [5.27, 3.77, 9.05], [9.84, 3.7, 8.11], [9.98, 2.7, 0.48], [5.47, 6.52, 0.03], [7.63, 4.67, 3.15], [6.96, 8.7, 3.56], [7.84, 3.65, 0.89], [7.15, 0.69, 10.46], [9.07, 9.76, 13.1], [9.67, 6.02, 3.67], [6.97, 4.87, 12.57], [5.69, 3.01, 11.53], [13.58, 2.31, 0.45], [12.52, 3.22, 3.48], [3.3, 5.28, 9.84], [3.32, 3.98, 12.0], [7.67, 8.77, 11.43], [4.06, 5.93, 3.75], [6.17, 6.53, 2.47]], "Se": [[4.83, 2.02, 2.16], [10.79, 1.96, 6.59], [0.73, 2.02, 5.92], [2.62, 0.55, 12.96], [0.08, 11.53, 10.64], [4.69, 8.58, 9.87], [5.58, 12.29, 10.95], [10.64, 9.35, 8.81], [10.03, 2.12, 11.8], [12.24, 0.77, 3.31], [4.42, 4.16, 5.35], [10.66, 6.2, 10.97], [6.88, 10.12, 7.62], [1.42, 7.78, 12.06], [13.18, 11.97, 6.79], [7.68, 6.34, 8.8], [0.84, 8.46, 8.17], [0.86, 3.93, 12.3], [2.2, 12.92, 3.35], [11.01, 5.53, 7.04], [0.62, 10.85, 0.78], [3.22, 11.47, 7.61], [3.44, 8.72, 1.76], [11.43, 9.02, 12.99], [11.12, 12.84, 0.04], [3.89, 7.71, 5.57], [9.73, 12.2, 5.82], [9.63, 6.94, 1.42], [10.59, 10.42, 3.03], [1.25, 4.7, 8.63], [11.81, 4.1, 1.06], [7.25, 0.89, 7.97], [13.55, 6.88, 1.81], [8.59, 7.7, 5.11], [5.26, 11.85, 1.4], [0.42, 5.83, 5.28], [5.77, 12.97, 5.31], [10.78, 13.22, 9.52], [0.6, 9.77, 4.47], [8.28, 13.48, 2.86], [1.29, 3.2, 2.5], [0.26, 1.15, 9.5], [3.91, 1.68, 8.74], [3.39, 5.4, 0.31]]}}, "density": {"method": "The volume that VASP's r²SCAN+rVV10 gave after the learned potential's quench.", "known_error": "It was about 4% under the measured density in 32 chalcogenide glasses and films.", "g_per_cm3": 4.92}, "thermal_conductivity": {"method": "Calculated by the harmonic theory of Allen and Feldman, in r²SCAN+rVV10 without spin, by our plane-wave PAW DFT code. That relaxed the cell's atoms again at its volume, to 0.003 eV/Å, and found its force constants by perturbation theory, at 420 eV and Γ. They were interpolated to 4×4×4 wavevectors, with the long-ranged forces of the Born charges. A mode's diffusivity sums its couplings to the others by the heat flux, and we gave that sum's delta function a Gaussian's standard deviation of 0.5 meV, which is four spacings of the lower half of the modes. The modes have Bose–Einstein statistics, and the structure is frozen at every temperature. Anharmonicity, the long free paths of sound waves, any electrons' heat and a film's interfaces are left out.", "known_error": "It usually reads low, and it failed its check on changes. For about 35 chalcogenide glasses and films at room temperature, it gave a median of about 0.75 of the measured value, and 0.6 to 1.15 for eight in ten. Most bulk selenides read about 0.7, as did Ge₂Sb₂Te₅, the best-measured film, while one laboratory's films and two Te-rich glasses mostly read high. It followed the changes among bulk Ge–Ga–Se glasses, but among like tellurides it did worse than assuming none. Other temperatures are unchecked, and many such glasses soften or crystallise below 600 K.", "at_300_k_w_per_m_k": 0.245, "along_x_y_and_z_at_300_k_w_per_m_k": [0.272, 0.237, 0.227], "by_temperature_w_per_m_k": {"100 K": 0.207, "150 K": 0.229, "200 K": 0.238, "250 K": 0.243, "300 K": 0.245, "400 K": 0.248, "500 K": 0.249, "600 K": 0.25}}, "dielectric_response": {"method": "Perturbation theory in r²SCAN+rVV10 by our DFT code, on one shifted k-point, with the ions' part from the harmonic modes at Γ. One soft mode can dominate that part in a cell.", "known_error": "These weren't checked against measurements, and defect levels in a quenched cell's gap can inflate them. In 99 chalcogenide cells the electronic constant was a median 6% above that of a method in VASP, and the static one 9%. In this cell, the program warned that the k-points may be too few for this response.", "electronic_dielectric_constant": 11.2, "static_dielectric_constant": 19.8, "mean_born_charges_e": {"Ga": 2.33, "Ge": 0.96, "Se": -2.09}}, "run_times": ["r²SCAN+rVV10 relaxation, perturbation theory with a field and Allen–Feldman sums in our DFT code (100 atoms): 3,178 s on 16 vCPUs (AMD EPYC)."]}